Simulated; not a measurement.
{"formula": "Sc3TeSe", "space_group": "P2_1/m", "property": "magnetic moments under pressure", "method": {"name": "r²SCAN, from cells of slightly less and more volume with the shape and atoms relaxed, at 0 K", "program": "dft", "known_error": "In our tests of r²SCAN on three strongly magnetic metals, the net moment's fall with pressure was within 12% of the measured one in two of them, but three times too small in YFe₂, and in 29 crystals whose d ln m/d ln V was 1 or more, another meta-GGA found no magnetic order in half, and typically differed by a factor of two in the rest."}, "notes": ["The values leave out spin–orbit coupling."], "caution": "The crystal's structure or ground state is in some doubt; see the notes after the results.", "values": {"log_moment_slope_with_log_volume": 1.9, "hydrostatic_bulk_modulus_GPa": 68.9}, "structure": {"cell": {"a": 6.432, "b": 3.93, "c": 8.971, "beta": 95.42}, "sites": [["Sc", "2e", 0.0225, 0.25, 0.1726], ["Sc", "2e", 0.5227, 0.25, 0.1757], ["Sc", "2e", 0.6921, 0.25, 0.5806], ["Te", "2e", 0.2049, 0.25, 0.6563], ["Se", "2e", 0.7383, 0.25, 0.9285]], "relaxed_in": "r²SCAN", "starting_structure": "a calculated one from the Alexandria database"}, "ground_state": {"method": "r²SCAN", "program": "dft", "energy_above_hull_meV_per_atom": 90, "magnetic_order": "antiferromagnetic"}, "notes_on_the_results": {"notes": ["With 2% less and more volume (steps of 0.02 in ln V), and the shape and atoms relaxed, in the same magnetic order, the pressure changes by +1.45 and −1.31 GPa, which is a bulk modulus of 68.9 GPa. Each 1% of volume changes a by 0.25%, b by 0.20% and c by 0.54%, and the angles too.", "The integral of the spin density's size, which is 0.18 μB per atom, changes by −3.60% when squeezed and by +3.99% when stretched, so d ln m/d ln V is 1.90.", "The remaining notes are on the crystal's structure and ground state.", "Only some starts reach its moments, and DFT often gives such a metal moments that the real one lacks, so this one's may not be real.", "In its magnetic order, a distortion shifts atoms by up to 0.01 Å, which is averaged out in the structure that is given."]}, "run_times": {"this_property": ["r²SCAN relaxation in a fixed cell, 11 runs (20 atoms, 210 k-points, spin-polarised): from 4.4 min (3 steps) to 6.9 min (4 steps) on 16 vCPUs (AMD EPYC), summing to 62 min."]}}